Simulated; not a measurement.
{"formula": "KEuS2", "space_group": "R-3m", "property": "Bader charges", "method": {"name": "r²SCAN+rVV10, with Bader's analysis of the density", "program": "our DFT code", "known_error": "In our tests on over 100 crystals, our DFT code's and VASP's mean charges of an element differed by 0.01 e in the median, and by about 0.3 e at most, in perchlorates, where our DFT code's match a calculation with all the electrons."}, "notes": ["A Bader charge is not an oxidation state: in a salt it's usually smaller, and in an alloy it also counts how the atoms share the space.", "Our own script averages the atoms' charges, and gives any maximum of the density on a bond between two like atoms of a non-metal or metalloid to those atoms.", "Electrons between the atoms, as in an electride, count as an atom's unless the density has a maximum there.", "The remaining notes are on the crystal's structure and ground state.", "r²SCAN can make the volume of a compound of divalent Eu 5% too small. It also binds trivalent Eu too weakly, by about 0.6 eV for each Eu atom beyond its usual error, in our test against measurement."], "caution": "The crystal's structure or ground state is in some doubt; see the notes after the results.", "structure": {"cell": {"a": 4.16, "c": 21.511}, "sites": [["K", "3a", 0, 0, 0], ["Eu", "3b", 0, 0, 0.5], ["S", "6c", 0, 0, 0.2352]], "relaxed_in": "r²SCAN+rVV10", "starting_structure": "a measured one from the Crystallography Open Database"}, "values": {"mean_charges_e": {"K": 0.8, "Eu": 1.77, "S": -1.29}, "mean_basin_volumes_Å3": {"K": 21.0, "Eu": 18.0, "S": 34.2}}, "ground_state": {"method": "r²SCAN+rVV10", "program": "our DFT code", "energy_above_hull_meV_per_atom": 20, "magnetic_order": "ferromagnetic", "kind_of_order_is_decided_in_this_method": false}, "notes_on_the_results": {"notes": ["The remaining notes are on the crystal's structure and ground state.", "Its Eu has a moment of about 6 μB, which marks it as trivalent, or nearly so. The real trivalent ion has no moment in its ground state, since its orbital moment, which is left out here, cancels its spin. r²SCAN+rVV10 also puts its one empty majority-spin 4f level at or just above the Fermi level, which closes any real gap or makes it far too narrow.", "The magnetic order is undecided, since the lowest states are too close to rank with confidence.", "r²SCAN puts europium's filled 4f states too high, which often closes a gap, and then makes its magnetic order unreliable. In that functional the crystal's electrons nearly fill whole bands, so the real one may well be a semiconductor.", "r²SCAN+rVV10 can choose the wrong magnetic order in a metal."]}, "run_times": {"this_property": ["Our DFT code, r²SCAN+rVV10 single point with Bader charges (4 atoms, 2,048 k-points, spin-polarised): 29 s on 16 vCPUs (AMD EPYC)."]}}